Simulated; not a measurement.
{"formula": "Rb2K3NaF6", "space_group": "C2/m", "property": "effective masses", "method": {"name": "r²SCAN without spin–orbit coupling or phonons, as the bare bands' conductivity masses, averaged over each edge's carriers at 300 K", "program": "The DFT code and BoltzTraP2 26.3.1", "known_error": "We have no test on bands as narrow as its holes', whose masses depend strongly on the functional, and whose real carriers often hop as small polarons, while in our tests the electrons' masses of 12 semiconductors were 8% off HSE06's."}, "notes": ["A carrier's mass is the harmonic mean over directions.", "The distance to the next band is the least at one k-point, among the states within 0.1 eV of the edge.", "Coordinates of k are in the reciprocal axes of the conventional cell.", "The remaining notes are on the crystal's structure and ground state.", "The gap of a halide in r²SCAN is typically 25 to 35% too narrow, by our tests."], "caution": "Some of these results are doubtful; see the notes after them.", "structure": {"cell": {"a": 6.572, "b": 11.363, "c": 6.473, "beta": 109.8}, "sites": [["Rb", "4g", 0, 0.1673, 0], ["K", "2c", 0, 0, 0.5], ["K", "4h", 0, 0.3346, 0.5], ["Na", "2b", 0, 0.5, 0], ["F", "4i", 0.2836, 0, 0.2377], ["F", "8j", 0.2372, 0.3474, 0.2516]], "relaxed_in": "r²SCAN", "starting_structure": "a calculated one from the Alexandria database"}, "values": {"electron_mass_mₑ": 0.53, "electron_masses_by_direction_mₑ": {"normal to the ab plane": 0.52, "along a": 0.54, "along b": 0.54}, "electron_density_of_states_mass_mₑ": 0.53, "effective_density_of_conduction_states_at_300_K_per_cm3": 9.7e+18, "conduction_bottom_at": "Γ", "distance_to_the_next_conduction_band_eV": 2.45, "hole_mass_mₑ": 14, "hole_masses_by_direction_mₑ": {"at 5° from [10−1]": 8.8, "at 6° from [101]": 18, "along b": 22}, "hole_density_of_states_mass_mₑ": 31, "effective_density_of_valence_states_at_300_K_per_cm3": 4.3e+21, "valence_top_at": "zone-boundary point k = (0, 1, 0)", "distance_to_the_next_valence_band_eV": 0.0}, "ground_state": {"method": "r²SCAN", "program": "dft", "energy_above_hull_meV_per_atom": 39, "magnetic_order": "none"}, "notes_on_the_results": {"notes": ["The interpolation failed our checks on a uniform k-mesh of 294 points, so these masses are from one of 600, with any finer points near the band edges.", "A check of the slopes at some points suggests that the interpolation makes the holes about 12% too heavy."]}, "run_times": {"this_property": ["r²SCAN single point with band energies, 10 runs (12 atoms, 36 k-points): from 4 s (bands at 320 k-points) to 20 s (bands at 230 k-points) on 16 vCPUs, summing to 2.0 min.", "r²SCAN single point with band energies, 2 runs (12 atoms, 36 k-points): 10 s (bands at 1 k-point) and 10 s (bands at 10 k-points) on 4 vCPUs (Intel Xeon).", "BoltzTraP2, band interpolation and Boltzmann transport (12 atoms, 16 bands, 582 irreducible k-points): 13 s on 4 vCPUs (Intel Xeon).", "BoltzTraP2, band interpolation and Boltzmann transport (12 atoms, 16 bands, 1,706 irreducible k-points): 2.1 min on 32 vCPUs (AMD EPYC).", "Together these used 1.7 vCPU-hours."]}}